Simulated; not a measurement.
{"formula": "Y3ZnN", "space_group": "Pm-3m", "property": "surface energy and work function", "of": {"face": "(1 1 0)", "termination": "half a plane of Y, with YZnN at 1.68 Å beneath it as cut"}, "method": {"name": "r²SCAN on a slab", "program": "dft", "known_error": "In our r²SCAN tests, work functions were 0.2 eV too low on average and up to 0.7 (37 faces of 16 crystals), and five elements' mean surface energies within 21% of measurement; compounds' are untested."}, "notes": ["The surface stress is rough: in our test on one face of a metal, it went from 0.8 to 1.9 N/m with the mesh and the thickness.", "The cut leaves half of one plane on each side, and a face that ends in a whole plane can have very different values.", "The cut breaks 24.9 Y–Y (3.37 Å), 18.7 Y–Zn (3.37 Å) and 6.2 Y–N (2.38 Å) bonds per nm², for the two new faces together.", "The slab is bare and stoichiometric. A learned potential (PET-OMat) chose its cut and starting positions, from which r²SCAN relaxed it, with its middle held. A reconstruction may have been missed, and no other thickness was tried."], "caution": "The crystal's structure or ground state is in some doubt; see the notes after the results.", "values": {"surface_energy_J_per_m2": 1.24, "work_function_eV": 2.54, "tensile_surface_stress_averaged_over_directions_N_per_m": 1.9, "outer_atoms_move_out_from_slab_middle_A": {"Y": -0.5}}, "structure": {"cell": {"a": 4.764}, "sites": [["Y", "3c", 0, 0.5, 0.5], ["Zn", "1a", 0, 0, 0], ["N", "1b", 0.5, 0.5, 0.5]], "relaxed_in": "r²SCAN", "starting_structure": "a calculated one from the Alexandria database", "slab": {"atoms": 25, "thickness_A": 16.8, "surface_cell": {"a": 4.76, "b": 6.74, "gamma": 90.0}}}, "ground_state": {"method": "r²SCAN", "program": "dft", "energy_above_hull_meV_per_atom": 54, "magnetic_order": "none"}, "notes_on_the_results": {"notes": ["The remaining notes are on the crystal's structure and ground state.", "The crystal lies 54 meV per atom above another structure of this formula, one from Alexandria in space group Pnma."]}, "run_times": {"this_property": ["The learned potential PET-OMat, first guess at the structure, which DFT may not use (5 atoms): 8 s on 4 vCPUs (Intel Xeon).", "The learned potential PET-OMat, screening and relaxations of candidate slabs, 3 runs (at most 112 atoms): from 60 s (1 face) to 2.8 min (7 faces) on 16 vCPUs (Intel Xeon), summing to 4.9 min.", "r²SCAN relaxation in a fixed cell, 5 runs (cell with vacuum): from 25 s (15 atoms, 64 k-points, 5 steps) to 5.3 min (60 atoms, 16 k-points, 9 steps) on 16 vCPUs, summing to 10 min.", "r²SCAN single point, 4 runs: from 16 s (5 atoms, 2,016 k-points) to 84 s (5 atoms, 2,232 k-points) on 4 vCPUs (Intel Xeon), summing to 3.2 min.", "r²SCAN single point, 5 runs: from 43 s (30 atoms, 72 k-points, cell with vacuum) to 5.0 min (60 atoms, 36 k-points, cell with vacuum) on 16 vCPUs, summing to 9.1 min.", "Together these used 6.7 vCPU-hours.", "These runs were for 5 cuts of its faces together."]}}